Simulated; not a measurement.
{"formula": "Ca6TeSe5", "space_group": "C2/m", "property": "lattice thermal conductivity", "of": {"temperature_K": 300}, "method": {"name": "the phonons' Boltzmann equation with three-phonon, four-phonon and isotope scattering, and wave-like tunnelling between branches, on forces from r²SCAN+rVV10", "program": "The DFT code, phono3py 4.13 and FourPhonon 1.3, with our own scripts for the force constants", "known_error": "In our test of r²SCAN near 300 K on 44 crystals that are bonded in three dimensions, it lay typically 13% above single crystals' measured values and 50% above polycrystals', and one in ten was off by a factor of 2."}, "notes": ["Te and Se are ordered here on sites with like surroundings, over which a real sample may mix them at random. The conductivity is the ordered model's. Scattering by disorder is left out, so the disordered alloy's may be several times lower, above all where it mixes unlike masses.", "The conductivity is a mean over directions, for the perfect lattice as it is at 0 K, whether or not that survives to this temperature.", "The force constants were fitted to the forces in 118 randomly displaced supercells, with Born charges found by perturbation theory with r²SCAN.", "The strongest bonds set the cubic forces' share, which says little of a loosely held atom.", "The carriers' medians are weighted by the heat that each mode carries, and that of the free path needn't be the product of the other two. These medians follow whichever modes still carry the heat, so more scattering can raise them.", "Branches are counted from the lowest at each wavevector.", "The phonons' mesh has 810 wavevectors, and a listed mode's share of the heat is that of all its equivalent wavevectors together. The modes nearest Γ also stand for the longer waves that the mesh misses, so their shares, and those of the lowest frequencies, depend on the mesh.", "Tunnelling between branches is in the conductivity, and is left out of the shares of the heat and of the medians.", "This cell is nearly made up of copies of a smaller one, whose branches it folds together, so tunnelling's share isn't settled. In our test, on structures that a learned potential relaxed and with its forces, practically pure MgO, Si and AlN in cells of 16 to 64 atoms got 11 to 25% less conductivity than in their own cells, and up to 22% of it counted as tunnelling, against under 1%.", "An element's sites are numbered in the order in which the structure lists them.", "Wavevectors q are in the reciprocal axes of the conventional cell. After ≡ comes the shortest equivalent one.", "The values leave out spin–orbit coupling.", "The remaining notes are on the crystal's structure and ground state.", "The gap in r²SCAN+rVV10 is typically 20 to 30% too narrow, by our tests.", "With spin–orbit coupling a gap in r²SCAN+rVV10 is usually too narrow, so it needn't be nearer the real one than the gap without."], "structure": {"cell": {"a": 7.333, "b": 12.696, "c": 7.328, "beta": 109.5}, "sites": [["Ca", "4i", 0.2591, 0, 0.7443], ["Ca", "8j", 0.2427, 0.3277, 0.7452], ["Te", "2a", 0, 0, 0], ["Se", "2d", 0, 0.5, 0.5], ["Se", "4g", 0, 0.3334, 0], ["Se", "4h", 0, 0.1649, 0.5]], "relaxed_in": "r²SCAN+rVV10", "starting_structure": "a calculated one from the Alexandria database"}, "values": {"conductivity_W_per_m_K": 7.8, "conductivity_by_axis_W_per_m_K": {"a": 7.9, "b": 7.5, "c": 8.2}, "principal_conductivities_W_per_m_K": [7.5, 7.6, 8.3], "isotopically_pure_conductivity_W_per_m_K": 8.2, "conductivity_in_100_nm_grains_W_per_m_K": 4.5, "conductivity_by_axis_within_one_100_nm_grain_W_per_m_K": {"a": 4.6, "b": 4.2, "c": 4.8}, "frequency_below_which_heat_is_carried_in_100_nm_grains_cm-1": {"50%": 79, "90%": 132}, "percent_of_heat_by_the_lowest_three_branches_in_100_nm_grains": 52, "lattice_thermal_diffusivity_mm2_per_s": 5.3, "isochoric_heat_capacity_MJ_per_m3_K": 1.48, "heat_carriers": {"median_free_path_nm": 48, "median_speed_km_per_s": 2.5, "median_lifetime_ps": 18, "percent_of_heat_capacity_that_carries_half_the_heat": 1.6}, "frequency_below_which_heat_is_carried_cm-1": {"50%": 55, "90%": 122}, "percent_of_heat_by_frequency_cm-1": {"0 to 20": 15, "20 to 40": 22, "40 to 60": 18, "60 to 80": 14, "80 to 100": 11, "100 to 120": 10, "120 to 140": 7, "over 140": 4}, "percent_of_heat_by_branch": {"1": 37, "2": 15, "3": 18, "4": 2, "5": 2, "6": 3, "7 to 36": 23}, "modes_that_carry_the_most_heat": [{"branch": 1, "at": "q = (0, 1/5, 0)", "equivalent_wavevectors": 2, "frequency_cm-1": 14, "speed_km_per_s": 2.6, "lifetime_ps": 720, "percent_of_heat": 4.0}, {"branch": 1, "at": "q = (1/9, 0, −1/9)", "equivalent_wavevectors": 2, "frequency_cm-1": 16, "speed_km_per_s": 2.5, "lifetime_ps": 550, "percent_of_heat": 2.8}, {"branch": 2, "at": "q = (1/9, 0, −1/9)", "equivalent_wavevectors": 2, "frequency_cm-1": 16, "speed_km_per_s": 2.5, "lifetime_ps": 550, "percent_of_heat": 2.8}, {"branch": 3, "at": "q = (0, 0, 1/9)", "equivalent_wavevectors": 2, "frequency_cm-1": 25, "speed_km_per_s": 4.7, "lifetime_ps": 150, "percent_of_heat": 2.5}, {"branch": 3, "at": "q = (1/9, 0, 0)", "equivalent_wavevectors": 2, "frequency_cm-1": 25, "speed_km_per_s": 4.7, "lifetime_ps": 140, "percent_of_heat": 2.3}, {"branch": 1, "at": "q = (1/9, 1/5, 0)", "equivalent_wavevectors": 4, "frequency_cm-1": 20, "speed_km_per_s": 2.6, "lifetime_ps": 230, "percent_of_heat": 2.1}, {"branch": 1, "at": "q = (0, 1/5, 1/9)", "equivalent_wavevectors": 4, "frequency_cm-1": 20, "speed_km_per_s": 2.6, "lifetime_ps": 230, "percent_of_heat": 2.1}, {"branch": 1, "at": "q = (1/9, 1/5, 1/9)", "equivalent_wavevectors": 4, "frequency_cm-1": 26, "speed_km_per_s": 2.4, "lifetime_ps": 250, "percent_of_heat": 1.7}], "heat_capacity_weighted_anharmonic_linewidth_percent_of_frequency": 0.96, "cubic_forces_at_classical_thermal_displacements_percent_of_harmonic": 18, "four_phonon_percent_of_heat_carrying_phonons_scattering": 9, "tunnelling_percent_of_conductivity": null}, "ground_state": {"method": "r²SCAN+rVV10", "program": "dft", "energy_above_hull_meV_per_atom": 16, "magnetic_order": "none"}, "notes_on_the_results": {"notes": ["The direction of the lowest principal value lies along b.", "The conductivity would be 11% higher without four-phonon scattering, and 1% lower in the relaxation-time approximation.", "Our own correction for the longest sound waves, which phono3py's mesh samples poorly, gives 10% of the conductivity.", "The grains' walls are taken to scatter every phonon. The conductivity in grains includes 0.29 W/(m K) of tunnelling, which was calculated again with the walls' scattering added to the modes' widths. The values by axis within one grain include tunnelling.", "Tunnelling isn't calculated again for the mean values without four-phonon scattering and with one isotope of each element, but is held at 0.29 W/(m K).", "By the fitted force constants, the lowest optical mode at Γ is 95 cm⁻¹, with 59% of its kinetic energy on Te, 21% on Ca (14% on Ca2) and 20% on Se (17% on Se2); and the lowest mode of the waves that double the cell, at the zone-boundary point q = (1, 0, 0) ≡ (0, 1, 0), is 62 cm⁻¹, with 43% of its kinetic energy on Te, 33% on Se (17% on Se1) and 24% on Ca (19% on Ca1). A mode can be low because its atoms are heavy, so these shares needn't show which atom is held most loosely.", "A separate calculation of its harmonic spectrum, by frozen waves, found no imaginary mode at its own wavevectors."]}, "run_times": {"this_property": ["Drawing of randomly displaced supercells: 1 s on 4 vCPUs (AMD EPYC).", "r²SCAN+rVV10 single point, 122 runs: from 9 s (36 atoms, 6 k-points) to 42 s (60 atoms, 16 k-points) on 16 vCPUs (AMD EPYC), summing to 36 min.", "r²SCAN DFPT permittivity and Born charges with their ground state (12 atoms, 60 k-points, further k-points of its own for the field's response): 29 s on 16 vCPUs (AMD EPYC).", "phono3py and FourPhonon, phonon Boltzmann transport with three-phonon scattering and randomly sampled four-phonon processes, after a fit of force constants to given forces (12 atoms, 810 three-phonon q-points): 6.8 min on 16 vCPUs (AMD EPYC).", "Together these used 12 vCPU-hours."]}}